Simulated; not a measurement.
{"formula": "Zn(OH)F", "space_group": "Pnma", "property": "effective masses", "method": {"name": "r²SCAN without spin–orbit coupling or phonons, as the bare bands' conductivity masses, averaged over each edge's carriers at 300 K", "program": "The DFT code and BoltzTraP2 26.3.1", "known_error": "In our tests against HSE06 with spin–orbit coupling, r²SCAN's mean masses were 8% off for the electrons of 12 semiconductors and 13% off for the holes of nine, which were mostly too light."}, "notes": ["A carrier's mass is the harmonic mean over directions.", "The distance to the next band is the least at one k-point, among the states within 0.1 eV of the edge.", "The remaining notes are on the crystal's structure and ground state.", "A real form can lie above another if it is made at high pressure or temperature. DFT can also misrank two forms, as r²SCAN puts rutile above anatase, and hcp Co above bcc.", "The gap in r²SCAN is typically 20 to 30% too narrow, by our tests."], "caution": "The crystal's structure or ground state is in some doubt; see the notes after the results.", "structure": {"cell": {"a": 10.312, "b": 3.127, "c": 4.63}, "sites": [["Zn", "4c", 0.1286, 0.25, 0.0153], ["O", "4c", 0.4462, 0.25, 0.29], ["H", "4c", 0.4213, 0.25, 0.0884], ["F", "4c", 0.3007, 0.25, 0.7811]], "relaxed_in": "r²SCAN", "starting_structure": "a measured one from the Crystallography Open Database"}, "values": {"electron_mass_mₑ": 0.41, "electron_masses_by_direction_mₑ": {"along a": 0.39, "along b": 0.4, "along c": 0.46}, "electron_density_of_states_mass_mₑ": 0.41, "effective_density_of_conduction_states_at_300_K_per_cm3": 6.6e+18, "conduction_bottom_at": "Γ", "distance_to_the_next_conduction_band_eV": 1.87, "hole_mass_mₑ": 1.8, "hole_masses_by_direction_mₑ": {"along b": 0.71, "along c": 5.2, "along a": 17}, "hole_density_of_states_mass_mₑ": 3.5, "effective_density_of_valence_states_at_300_K_per_cm3": 1.7e+20, "valence_top_at": "Γ", "distance_to_the_next_valence_band_eV": 0.0}, "ground_state": {"method": "r²SCAN", "program": "dft", "energy_above_hull_meV_per_atom": 25, "magnetic_order": "none"}, "notes_on_the_results": {"notes": ["The remaining notes are on the crystal's structure and ground state.", "The crystal lies 25 meV per atom above another structure of this formula, one built by analogy with a form of CdOHF, in space group P2_12_12_1."]}, "run_times": {"this_property": ["r²SCAN single point with band energies, 2 runs (16 atoms, 64 k-points): 16 s (bands at 29 k-points) and 17 s (bands at 78 k-points) on 4 vCPUs (AMD EPYC).", "r²SCAN single point with band energies, 4 runs (16 atoms, 64 k-points): from 7 s (bands at 253 k-points) to 10 s (bands at 320 k-points) on 16 vCPUs (AMD EPYC), summing to 33 s.", "BoltzTraP2, band interpolation and Boltzmann transport (16 atoms, 5 bands, 498 irreducible k-points): 29 s on 4 vCPUs (AMD EPYC).", "Together these used 13 vCPU-minutes."]}}